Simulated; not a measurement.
{"title": "A matched pair for the selective deposition of Si: SiCl₄, with no inhibitor, on H-terminated Ge and on SiO₂", "precursor": "SiCl₄ [silicon tetrachloride]", "series": ["Selective deposition: SiCl₄ [silicon tetrachloride], with no inhibitor, on two surfaces. The first is each member in turn, and the second is amorphous SiO₂ with 4.1 OH per nm²", "Selective deposition: each precursor, with no inhibitor, on two surfaces. The first is Ge(100)-(2×1), with one H on each dimer atom, and the second is amorphous SiO₂ with 4.1 OH per nm²"], "method": "Plane-wave PAW DFT, on periodic slabs. Learned potentials quenched any glass and proposed the poses and paths, and r²SCAN+rVV10 refined the lowest, so it gives the structures, bond lengths and charges. The other functionals' energies are single points on those structures, with hybrids only where the slab has a gap. A lower pose or path may exist, and only a few sorts of first reaction were searched.", "known_errors": "Such calculations failed our test of whether they predict a measured selectivity. A kinetic rule, which we fixed beforehand, turned their energies into a call of growth on one surface, on the other, or with no selectivity. It was right for 22 of 50 published cases (44%), where always saying “no selectivity” is right for 25. Of the 25 selective cases it got 6 and had 3 backwards, and it called 9 of the other 25 selective. Where all the functionals agreed it was right for 19 of 38. On 24 further cases it got 11, as does that same guess. This tests the slabs, the energies and that rule together, and says nothing of any one energy's accuracy. The simpler comparisons of rates that are given here weren't tested themselves, and neither they nor the methods' agreement should be read as a forecast of whether or where a film grows. Each surface is one small, ideal patch, which is taken to stay as it is. A rate is that of the most reactive site that was found, however scarce, so a face with few such sites can seem as reactive as one with many. Steps, grain boundaries, dirt, later reactions, the precursor's decomposition in the gas and the growth of nuclei are left out, so a ratio of first steps' rates isn't a film's selectivity. This method's transition states missed our check against measurements: r²SCAN+rVV10 put 18 of 19, mostly of small molecules on silicon and metals, lower against the gas than experiments do, and was off by 0.38 eV on average (76% of their mean size, or 3.7 decades in a rate at 250 °C), and rev-vdW-DF2 by 0.30 eV (59%). A second check judged r²SCAN+rVV10's mean errors by pass marks that we fixed beforehand. Its measurements are mostly of small molecules, and its desorptions mostly of weakly bound ones, near 200 K. The 55 free-energy barriers to desorption from metals were 22% off, mostly too high, which passes, but is no better than guessing one value for all (rev-vdW-DF2 was 30% off, mostly too low, and misses). Without Au and Ag r²SCAN+rVV10's error is 32%, which would miss. The 31 on bare oxides and graphite were 18% off, which passes (rev-vdW-DF2 was 29% off, and misses). The 20 prefactors of desorption were 1.5 decades off, mostly too high, which only just passes, but is no better than guessing one value for all. The 16 free-energy barriers to a first reaction on metals were 26% off, mostly too low, which misses (rev-vdW-DF2 was 26% off, mostly too low, and misses). The 14 free-energy barriers to a layer's decomposition on metals were 51% off, mostly too high, which misses, and is no better than guessing one value for all (rev-vdW-DF2 was 50% off, and misses). The worst was four times too high, in a perfect layer that left its fragments no free site, and 3 more layers gave no value. The 10 chances that a precursor reacts at a collision were 4.2 decades off, too high in 8, which misses, and is no better than guessing one value for all (rev-vdW-DF2 was 4.0 decades off, too high in 8, and misses). About half of those references are our estimates from the dose that saturates a face, whereas the calculation is for its best site. The 12 chances that H₂ or CH₄ reacts at a collision with a metal were 1.6 decades off, too high in 12, which passes (rev-vdW-DF2 was 1.0 decades off, too high in 10, and passes). The 43 full layers' densities were 27% off, which misses. On metals the outcome was right for 42 of 43 molecules that react on heating, and 18 of 27 that leave whole, which misses. Another 5 of its slowest cases hadn't ended. No rate was checked for a precursor of Mo, Ru or Hf, on a native oxide, or for any precursor on a layer. Our H-terminated Ge(100) is taken to keep all its H, but a dimer's loss of H₂ costs only 1.3 eV on average in r²SCAN+rVV10. So a hot face has some bare dimers, whose reactions are left out, and can outweigh those that are given. The SiO₂ slab isn't in its lowest form. The values here count from the slab as it was prepared, unless they say otherwise.", "definitions": "Energies are electronic ones, in eV, with no zero-point term. A binding energy, a top and a reaction energy count from the surface and the molecule apart, and are negative where they lie lower. A reaction's top is its highest saddle, or what stands in for one, and its products may lie higher still. Its barrier is that top above the whole molecule's bound state, as it's given. No barrier was searched between that state and the gas or a path's start, so the desorption barrier is taken as the binding's size. A reaction's values are those of the site where its path was followed, and its product may lie lower at another. A table of the fastest reaction's rates takes each method's own fastest at each temperature. A star marks what is bound to the surface, and ·H a molecule or ligand that has taken up a hydrogen.", "rates": {"about": "Rates are by transition-state theory, from each named method's energies on r²SCAN+rVV10's structures, with a value for each temperature. The spread is the range of the methods' logarithms. rev-vdW-DF2 and optB88-vdW are close kin, so their agreement shows little. Gases are ideal, with their translation, rigid rotation, symmetry number and spin. Calculated vibrations are r²SCAN+rVV10's harmonic ones, of the whole molecule and of the surface's light atoms that it engages. A small imaginary one counts as real, and any under 50 cm⁻¹ is raised to that. Estimated vibrations come from a rule of ours, which turns a gas's rigid motions into soft vibrations and is fitted to calculated ones, so their prefactors are only typical ones. On 919 calculated states, most of them outside that fit, it misses the free energy's thermal part by 12% on average (about 13-fold in a rate at 280 °C), and by far more with bulky ligands, so it's shifted to match a like calculated state where there is one. Every site is taken to cover 0.2 nm², to match the calculated one, to ignore its neighbours and to trap each molecule that strikes it while it's empty. Desorption follows from that by detailed balance. “At once” marks a constant over kT/h, about 10¹³ s⁻¹, where this theory fails and no spread is given. A reaction's rate is how fast an unreacted site is converted for good, if that were its only reaction. A product can fall back until its by-product leaves, or until a further step uses it up, which is assumed to take a second. Only the time that a site spends unreacted is counted, so a rate can exceed that step's. The rate includes the wait for a molecule, so it can't exceed the collisions, and methods that all reach that limit may still differ on the barrier. Tunnelling, other conformers and a weakly bound molecule's free gliding are left out, so the spread isn't the whole error. These are single steps on an ideal face, and not rates of growth.", "celsius": [400, 500, 600], "pressures_Pa": {"precursor": 10}}, "surfaces": {"H-terminated Ge": {"is": "Ge(100)-(2×1), with one H on each dimer atom", "slab's_band_edges_from_the_vacuum_eV": {"r²SCAN+rVV10": {"highest_filled": -4.93, "lowest_empty": -3.54}, "HSE06-D3(BJ)": {"highest_filled": -5.11, "lowest_empty": -3.32}}}, "SiO₂": {"is": "amorphous SiO₂ with 4.1 OH per nm²", "note": "This is one patch of 1.5 nm² of one glass, whose sites differ from each other and from other patches'. It has strained small rings, and hollows about 5 Å deep.", "its_form_here": "These are the values of another form of the surface, 0.02 eV below the prepared one in r²SCAN+rVV10, to which it relaxed once a molecule was taken off.", "slab's_band_edges_from_the_vacuum_eV": {"r²SCAN+rVV10": {"highest_filled": -7.93, "lowest_empty": -1.73}, "HSE06-D3(BJ)": {"highest_filled": -8.87, "lowest_empty": -1.55}}}}, "precursor_on_the_clean_surfaces": {"H-terminated Ge": {"cell": "1.28 nm², 80 atoms before the gas, 2×2 k-points and 510 eV", "whole_molecule": {"held_by": "no bond or hydrogen bond, going by distances", "shortest_distances_Å": {"its Si to the face's H": 3.06}, "binding_energy_eV": {"r²SCAN+rVV10": -0.33, "rev-vdW-DF2": -0.29, "optB88-vdW": -0.43, "HSE06-D3(BJ)": -0.5, "ωB97M-V": -0.44, "spread": "0.21 eV (64%)"}, "vibrations": "calculated", "desorption": {"log10_rate_constant_per_second": {"r²SCAN+rVV10": ["at once", "at once", "at once"], "rev-vdW-DF2": ["at once", "at once", "at once"], "optB88-vdW": ["at once", "at once", "at once"], "HSE06-D3(BJ)": [12.7, 13.0, "at once"], "ωB97M-V": [13.1, "at once", "at once"]}}}, "fastest_reaction_by_r²SCAN+rVV10_at_500_C": {"equation": "Ge–H* + SiCl₄ → Ge–Cl* + SiHCl₃", "sort": "a swap of its Cl for the hydrogen of the face's Ge–H", "lengths_at_its_top_Å": {"Ge–H, parting": 1.98, "Ge–Cl, forming": 2.55, "Si–H, forming": 1.56}, "barrier_eV": {"r²SCAN+rVV10": 1.49, "rev-vdW-DF2": 1.31, "optB88-vdW": 1.31, "HSE06-D3(BJ)": 1.43, "ωB97M-V": 1.68, "spread": "0.37 eV (25%)"}, "top_eV": {"r²SCAN+rVV10": 1.16, "rev-vdW-DF2": 1.02, "optB88-vdW": 0.88, "HSE06-D3(BJ)": 0.93, "ωB97M-V": 1.24, "spread": "0.36 eV (31%)"}, "desorption_barrier_of_the_by_product_eV": {"r²SCAN+rVV10": 0.27, "rev-vdW-DF2": 0.24, "optB88-vdW": 0.35, "HSE06-D3(BJ)": 0.38, "ωB97M-V": 0.33, "spread": "0.14 eV (52%)"}, "vibrations": "calculated", "log10_prefactor_per_second_at_500_C": 12.1}, "log10_rate_of_the_fastest_reaction_per_site_per_second": {"r²SCAN+rVV10": [-8.8, -7.6, -6.6], "rev-vdW-DF2": [-7.8, -6.7, -5.8], "optB88-vdW": [-6.8, -5.8, -5.0], "HSE06-D3(BJ)": [-7.1, -6.1, -5.3], "ωB97M-V": [-9.4, -8.1, -7.0], "spread": [2.6, 2.3, 2.0]}, "other_reactions": [{"equation": "Ge–H* + SiCl₄ → Ge–SiCl₃* + HCl", "r²SCAN+rVV10": {"top_eV": 1.47}}]}, "SiO₂": {"cell": "1.45 nm², 101 atoms before the gas, 1×1 k-points and 540 eV", "whole_molecule": {"held_by": "1 hydrogen bond between its Cl and the face's H", "shortest_distances_Å": {"its Cl to the face's H": 2.3}, "bader_charge_of_the_bound_molecule_e": 0.03, "binding_energy_eV": {"r²SCAN+rVV10": -0.59, "rev-vdW-DF2": -0.54, "optB88-vdW": -0.79, "HSE06-D3(BJ)": -0.75, "ωB97M-V": -0.62, "spread": "0.25 eV (42%)"}, "vibrations": "calculated", "desorption": {"log10_prefactor_per_second_at_500_C": 15.3, "log10_rate_constant_per_second": {"r²SCAN+rVV10": [12.2, 12.6, 12.9], "rev-vdW-DF2": [12.5, 12.9, 13.1], "optB88-vdW": [10.7, 11.3, 11.7], "HSE06-D3(BJ)": [10.9, 11.5, 11.9], "ωB97M-V": [11.9, 12.4, 12.7], "spread": [1.8, 1.6, 1.4]}}}, "fastest_reaction_by_r²SCAN+rVV10_at_500_C": {"equation": "O–H* + SiCl₄ → O–SiCl₃* + HCl", "doubts": ["Some of these results are doubtful; see the notes after them."], "sort": "exchange of its Cl with the face's O–H", "lengths_at_its_top_Å": {"O–H, parting": 1.02, "Si–Cl, parting": 2.8, "H–Cl, forming": 2.19, "Si–O, forming": 1.76}, "barrier_eV": {"r²SCAN+rVV10": 1.0, "rev-vdW-DF2": 1.06, "optB88-vdW": 1.14, "HSE06-D3(BJ)": 1.16, "ωB97M-V": 1.05, "spread": "0.16 eV (16%)"}, "top_eV": {"r²SCAN+rVV10": 0.42, "rev-vdW-DF2": 0.51, "optB88-vdW": 0.36, "HSE06-D3(BJ)": 0.41, "ωB97M-V": 0.43, "spread": "0.15 eV (36%)"}, "desorption_barrier_of_the_by_product_eV": {"r²SCAN+rVV10": 0.32, "rev-vdW-DF2": 0.27, "optB88-vdW": 0.32, "HSE06-D3(BJ)": 0.32, "ωB97M-V": 0.25, "spread": "0.07 eV (22%)"}, "vibrations": "calculated", "log10_prefactor_per_second_at_500_C": 10.6, "notes_on_the_results": {"doubts": ["An approximate top stands in for its transition state, so its rate is rough.", "Its top is a saddle that a separate search of ours found, and wasn't converged again here."]}}, "log10_rate_of_the_fastest_reaction_per_site_per_second": {"r²SCAN+rVV10": [-4.4, -3.9, -3.5], "rev-vdW-DF2": [-5.1, -4.5, -4.1], "optB88-vdW": [-3.9, -3.5, -3.2], "HSE06-D3(BJ)": [-4.3, -3.8, -3.5], "ωB97M-V": [-4.5, -4.0, -3.6], "spread": [1.2, 1.0, 0.9]}}}, "comparison": {"about": "These are calculated steps on ideal slabs, and no forecast of whether or where a film grows, even where the methods agree. A rule that we built on such steps called 22 of 50 published cases of selective deposition rightly (44%), where always saying “no selectivity” gets 25. What follows comes from the same states as the rates above. The precursor's uptake is how often an empty site gains it for at least a second. Where the bound molecule stays that long, every collision is assumed to count, less any that a calculated saddle before that state turns back. Otherwise it's the collisions times the chance of its likeliest reaction that leaves its central atom there. It has a range where a product can fall back or carry that atom off, or where the whole molecule, if it ignored its neighbours, would fill most sites but leaves within a second, as the further step that uses that state up takes a second or no time. Where r²SCAN+rVV10 has a by-product leave within that second, its calculated exit is the further step, and gives no range.", "log10_of_the_precursor's_uptake_on_H-terminated Ge_over_that_on_SiO₂": {"r²SCAN+rVV10": ["-6.4 to -4.5", "-5.3 to -3.7", "-4.5 to -3.1"], "rev-vdW-DF2": ["-4.4 to -2.7", "-3.6 to -2.2", "-3.0 to -1.7"], "optB88-vdW": ["-4.5 to -2.8", "-3.8 to -2.3", "-3.1 to -1.8"], "HSE06-D3(BJ)": ["-5.2 to -2.8", "-4.3 to -2.2", "-3.6 to -1.8"], "ωB97M-V": ["-7.4 to -4.9", "-6.2 to -4.1", "-5.3 to -3.4"], "spread": [3.0, 2.6, 2.3]}, "at_500_C": "By r²SCAN+rVV10, on H-terminated Ge the precursor is taken up by reacting (Ge–H* + SiCl₄ → Ge–SiCl₃* + HCl), at about 10^-9 s⁻¹, or at about 10^-8 s⁻¹ if the product of another path (Ge–H* + SiCl₄ → Ge–Cl* + SiHCl₃), which can fall back or desorb, is used up at once. On H-terminated Ge every H is taken to stay, but some may leave as H₂ at this temperature, and the uptake at the freed atoms, which is left out, could be far faster and so overturn any lead of the other face's. On SiO₂ the precursor is taken up by reacting (O–H* + SiCl₄ → O–SiCl₃* + HCl), at very roughly 10^-4 s⁻¹. On SiO₂ the top is approximate, so the rate is rough. Its calculated uptake is at least tenfold faster on SiO₂ by all 5 methods. It's under 10^-4 s⁻¹ on both by rev-vdW-DF2."}, "run_times": {"about": "Measured hours of all the calculations that this pair draws on, most of which other records share. A card is a GPU.", "programs": ["dft", "dft", "PET-MAD-S 1.6.0", "simple-dftd3 1.7"], "r²SCAN+rVV10": {"core_hours": 113.56}, "rev-vdW-DF2": {"core_hours": 7.79}, "optB88-vdW": {"core_hours": 6.6}, "HSE06-D3(BJ)": {"core_hours": 47.64, "card_hours": 0.02}, "ωB97M-V": {"core_hours": 171.77, "card_hours": 0.06}, "searches, and other runs": {"core_hours": 82.08, "card_hours": 0.08}}}